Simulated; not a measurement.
{"formula": "CaCuIn4", "space_group": "Cmcm", "property": "relaxed structure and formation energy", "method": {"name": "r²SCAN", "program": "dft", "known_error": "On alloys and other crystals with few anions or none in our tests, it missed measured formation enthalpies by 0.05 eV per atom and volumes by 1.5% on average. Its competing phases and elements may have used any of our builds. Put on one zero, their energies agreed within 0.13 meV per atom in nine of ten, but about one magnetic run in fifty ended in another state."}, "notes": ["A learned potential took the relaxation's first steps, and DFT finished it. No distortion of lower symmetry was looked for, except any that an order of spins or orbitals brings, so the crystal may be unstable against one.", "The hull is built from a list of measured and predicted phases of these elements, in the same method. Most of those were relaxed by a learned potential and then loosely by DFT, which in a few left the potential's cell as it was.", "In our tests the cohesive energies of 22 transition metals missed by 0.4 eV per atom on average, and a compound carries its elements' errors in proportion.", "The states at the Fermi level are averaged over about 0.1 eV.", "A label such as In1 counts that element's sites, in the structure's order.", "The formation energy is relative to fcc Ca, fcc Cu and tetragonal In.", "Our list of phases has no other structure of this formula, so none was compared."], "structure": {"cell": {"a": 4.457, "b": 16.739, "c": 7.437}, "sites": [["Ca", "4c", 0, 0.3764, 0.25], ["Cu", "4c", 0, 0.7272, 0.25], ["In", "4a", 0, 0, 0], ["In", "4c", 0, 0.569, 0.25], ["In", "8f", 0, 0.1848, 0.0486]], "relaxed_in": "r²SCAN", "before_relaxation": {"source": "a calculated one from the Alexandria database", "space_group": "P2_1/m", "cell": {"a": 4.528, "b": 7.495, "c": 8.782, "beta": 104.29}, "sites": [["Ca", "2e", 0.3733, 0.25, 0.7523], ["Cu", "2e", 0.728, 0.25, 0.4543], ["In", "2a", 0, 0, 0], ["In", "2e", 0.5684, 0.25, 0.1372], ["In", "4f", 0.186, 0.0479, 0.3693]]}}, "values": {"formation_energy_eV_per_atom": -0.319, "energy_above_hull_meV_per_atom": 17, "cohesive_energy_eV_per_atom": 2.91, "band_gap_eV": 0.0, "states_at_fermi_level_per_eV_per_atom": 0.28, "unenhanced_sommerfeld_coefficient_mJ_per_K2_per_mol_of_atoms": 0.67, "density_g_per_cm3": 6.74, "volume_Å3_per_atom": 23.12, "magnetic_order": "none", "dimensions_of_bonding": 3, "is_polar": false, "nearest_neighbours_Å": {"Cu–In": 2.65, "In–In": 3.0, "Ca–In": 3.22}, "neighbours": {"Ca": "13 In at 3.22 to 3.83 Å and 2 Cu at 3.35 Å", "Cu": "7 In (1 at 2.65, 2 at 2.66 and 4 at 2.78 Å) and 2 Ca at 3.35 Å", "In1": "8 In (2 at 3.11, 4 at 3.12 and 2 at 3.72 Å) and 4 Ca at 3.56 Å [distorted cuboctahedron]", "In2": "1 Cu at 2.65 Å, 8 In (4 at 3.12 and 4 at 3.31 Å) and 3 Ca (1 at 3.22 and 2 at 3.83 Å)", "In3": "3 Cu (1 at 2.66 and 2 at 2.78 Å), 6 In at 3.00 to 3.31 Å and 3 Ca (2 at 3.31 and 1 at 3.54 Å)"}, "lowest_mixture_of_other_formulas": [{"formula": "CaIn2", "space_group": "P6_3/mmc", "share_of_atoms": 0.5, "formation_energy_eV_per_atom": -0.594, "structure_is_from": "the Materials Project"}, {"formula": "CuIn2", "space_group": "Fm-3m", "share_of_atoms": 0.5, "formation_energy_eV_per_atom": -0.078, "structure_is_by_analogy": true}], "energy_above_that_mixture_meV_per_atom": 17}, "notes_on_the_results": {"notes": ["The crystal's relaxation began in space group P2_1/m with 12 atoms in the primitive cell, and ended within 0.03 Å of the higher symmetry of space group Cmcm.", "The relaxed crystal is itself among the listed phases, one from Alexandria.", "No moments survive from a start with parallel spins."]}, "run_times": {"relaxation_and_ground_state": ["The learned potential PET-MAD, first guess at the structure, which DFT may not use (12 atoms): 15 s on 4 vCPUs (Intel Xeon).", "r²SCAN single point, 3 runs (12 atoms): from 9 s (112 k-points, light settings) to 19 s (112 k-points, spin-polarised, light settings) on 4 vCPUs (AMD EPYC), summing to 40 s.", "r²SCAN relaxation, 2 runs (12 atoms): 40 s (330 k-points, 4 steps) and 46 s (144 k-points, 6 steps) on 4 vCPUs (AMD EPYC).", "r²SCAN single point with band energies (12 atoms, 162 k-points, bands at 248 k-points): 49 s on 4 vCPUs (AMD EPYC 9R45).", "Together these used 13 vCPU-minutes."]}}